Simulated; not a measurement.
{"formula": "Rh2Si", "space_group": "Pnma", "property": "the formation energy and the cohesive energy", "method": {"name": "the RPA on formation and cohesion, starting from the crystal as relaxed in r²SCAN", "program": "VASP 6.6.1", "as_run": ["VASP calculated the energy by the RPA, with exact exchange, on r²SCAN's orbitals, for the structure that r²SCAN relaxed, and moved no atom."], "by_quantity": ["formation energy, cohesive energy: RPA"], "in_general": "Exact exchange plus correlation in the random-phase approximation (RPA), on r²SCAN's orbitals, for the relaxed crystal, its elements and most free atoms, without vibrations. It takes metals and magnets. In our tests it missed 41 measured formation enthalpies by 0.05 eV per atom on average, and r²SCAN by 0.07. Twelve light insulators' cohesive energies were 0.1 to 0.4 eV per atom below the measurements in Goldzak et al. (2022). VASP gives the exchange and correlation energies. In a second check, our DFT code repeats them for the crystal and most elements, but no free atom. Our own scripts combine and extrapolate runs with several cutoffs, k-meshes, boxes and frozen cores.", "caveats": ["The error is judged from the changes with the k-mesh and from tests against a second program. The cohesive energy's error also has an allowance for the free atoms, which is largest, and partly a guess, for an open d shell. Both errors leave out the RPA's own error.", "The RPA's orbitals, r²SCAN's and not PBEsol's, were chosen here partly because they matched measured energies and volumes slightly better, in tests that may have included this crystal."]}, "notes": ["VASP calculated the energy by the RPA, with exact exchange, on r²SCAN's orbitals, for the structure that r²SCAN relaxed, and moved no atom.", "The exact exchange has a correction for the frozen outer core of Si, from separate runs with and without those shells in the valence.", "The error is judged from the changes with the k-mesh and from tests against a second program. The cohesive energy's error also has an allowance for the free atoms, which is largest, and partly a guess, for an open d shell. Both errors leave out the RPA's own error. Between two forms of one formula the elements cancel, which usually leaves an error of 0.01 to 0.025 eV per atom. The calculations went as far as 32 k-points for Rh₂Si, with reduced cutoffs on the finest mesh."], "values": {"formation_energy_by_the_RPA_in_eV_per_atom": -0.67, "cohesive_energy_by_the_RPA_in_eV_per_atom": 5.93}, "structure": {"cell": {"a": 5.455, "b": 3.922, "c": 7.364}, "sites": [["Rh", "4c", 0.0269, 0.25, 0.1962], ["Rh", "4c", 0.1588, 0.25, 0.5697], ["Si", "4c", 0.2233, 0.25, 0.8935]], "relaxed_in": "r²SCAN", "starting_structure": "a calculated one from the Materials Project"}, "notes_on_the_results": {"notes": ["Formation energy by the RPA: −0.67 ± 0.03 eV per atom, from fcc Rh (space group Fm-3m) and Si (space group Fd-3m), whose energies were found beforehand. Solid Rh and Si are as r²SCAN+rVV10 relaxed them.", "r²SCAN itself gives a formation energy of −0.748 eV per atom.", "Cohesive energy by the RPA: 5.93 ± 0.18 eV per atom, from free atoms, without zero-point motion. For comparison, it gives 5.7 ± 0.3 for fcc Rh and 4.46 for Si, in eV per atom.", "r²SCAN itself gives a cohesive energy of 5.93 eV per atom. On the same structure as the RPA, exact exchange alone gives 0.6 eV per atom."], "on_the_method": {"uncertainty_of_the_calculation": {"formation energy": "0.03 eV per atom", "cohesive energy": "0.18 eV per atom"}}}, "run_times": {"this_calculation": ["Choice of k-meshes: 1 s on 4 vCPUs (Intel Xeon).", "VASP, r²SCAN ground state (12 atoms, 2,592 k-points): 65 min on 16 vCPUs (AMD EPYC).", "VASP, RPA@r²SCAN total energy with its ground state (12 atoms, 6 k-points, 460 eV cutoff, all bands, 307 eV response cutoff): 64 min on 32 vCPUs (AMD EPYC).", "VASP, EXX@r²SCAN energy with its ground state, 2 runs (12 atoms, 16 k-points): 5.2 to 6.0 min each on 16 vCPUs (AMD EPYC).", "VASP, RPA@r²SCAN total energy at reduced cutoffs with its ground state (12 atoms, 6 k-points, 380 eV cutoff, bands to 220 eV, 150 eV response cutoff): 15 min on 16 vCPUs (AMD EPYC).", "VASP, RPA@r²SCAN total energy at reduced cutoffs with its ground state, 2 runs (12 atoms, 380 eV cutoff, bands to 220 eV, 150 eV response cutoff): 21 min (18 k-points) and 44 min (32 k-points) on 32 vCPUs.", "Together these used 93 vCPU-hours."]}}